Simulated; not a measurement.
{"formula": "YScSe3", "space_group": "C2", "property": "band gap under pressure", "method": {"name": "r²SCAN+rVV10, from cells of slightly less and more volume with the shape and atoms relaxed, at 0 K", "program": "dft", "known_error": "In our tests of r²SCAN on nine mostly stiff crystals without moments, the gap's dE/d ln V was on average 1.0 eV from the measured one and its dE/dP 7 meV per GPa, though a soft crystal's error per GPa can be many times that."}, "caution": "The crystal's structure or ground state is in some doubt; see the notes after the results.", "structure": {"cell": {"a": 6.935, "b": 11.879, "c": 6.69, "beta": 110.1}, "sites": [["Y", "2a", 0, 0, 0], ["Y", "2a", 0, 0.3314, 0], ["Sc", "2a", 0, 0.6672, 0], ["Sc", "2b", 0, 0.4987, 0.5], ["Se", "4c", 0.2304, 0.6647, 0.7486], ["Se", "4c", 0.2378, 0.508, 0.2553], ["Se", "4c", 0.2476, 0.3338, 0.7423]], "relaxed_in": "r²SCAN+rVV10", "starting_structure": "a calculated one from the Alexandria database"}, "values": {"gap_slope_with_pressure_meV_per_GPa": -74.4, "gap_slope_with_log_volume_eV": 3.77, "least_direct_gap_slope_with_log_volume_eV": 1.35, "hydrostatic_bulk_modulus_GPa": 50.6}, "ground_state": {"method": "r²SCAN+rVV10", "program": "dft", "energy_above_hull_meV_per_atom": 25, "band_gap_eV": 1.01, "magnetic_order": "none"}, "notes_on_the_results": {"notes": ["With 2% less and more volume (steps of 0.02 in ln V), and the shape and atoms relaxed, the pressure changes by +1.06 and −0.96 GPa, which is a bulk modulus of 50.6 GPa. Each 1% of volume changes a by 0.32%, b by 0.32% and c by 0.35%, and the angles too.", "The r²SCAN+rVV10 gap changes by −75 meV when squeezed and by +75 meV when stretched, so dE/d ln V is 3.77 eV and dE/dP is −74.4 meV per GPa.", "The least direct gap changes by −31 meV when squeezed and by +23 meV when stretched, so its dE/d ln V is 1.35 eV and its dE/dP is −26.8 meV per GPa.", "The remaining notes are on the crystal's structure and ground state.", "At its size, the gap in r²SCAN+rVV10 is typically 20 to 40% too narrow, by our tests, and can be under half the real one."]}, "run_times": {"this_property": ["r²SCAN+rVV10 relaxation in a fixed cell, 7 runs (10 atoms, 180 k-points): from 24 s (4 steps) to 64 s (5 steps) on 16 vCPUs, summing to 4.0 min.", "r²SCAN+rVV10 single point with band energies (10 atoms, 96 k-points, bands at 44 k-points): 20 s on 16 vCPUs (Intel Xeon).", "r²SCAN+rVV10 single point with band energies, 2 runs (10 atoms, 36 k-points, bands at 44 k-points): 32 to 37 s each on 4 vCPUs (Intel Xeon).", "Together these used 74 vCPU-minutes."]}}